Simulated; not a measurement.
{"series": "Permittivity and gap: rutile TiO₂ with 2 Al for Ti and 1 O vacancy in 8 formula units, in the lowest arrangement found, as a (hkl) film at +1% biaxial strain", "what_changes": "the film's plane", "about": "These values are gathered from the members' own records, and the series may have further members that aren't given here. A pair of members is compared in the methods that have both. The methods disagree on it if two put it in opposite orders, each by more than any stated margin, and it's otherwise too close to tell if one is within that margin. Signs are counted likewise. A percentage is null where the mean size is within the margin. Agreement between methods doesn't show that they're right.", "quantities": [{"quantity": "1000 over the static permittivity normal to the film", "methods_and_checks": ["DFT in VASP at 0 K, in small ordered cells, from structures that the learned potential PET-MAD proposed. Each functional has its own relaxations. A ferroelectric cell's permittivity is that of one frozen domain. So a dopant or strain that makes it more polar can lower it here, and yet raise it at room temperature, by bringing the Curie point nearer. No such permittivity has a check against measurements. Of the checks against measurements that bear on such cells, r²SCAN+rVV10 passed 1 and missed 4, as the members' records say. It missed the check of changes with doping and alloying. A doped cell is one arrangement in one shape of cell, either of which can decide the sign of a change. Undoped rutile TiO₂ is much too soft here. Its permittivity in r²SCAN+rVV10 is about 270 along a and 440 along c, against a measured 90 and 167 at room temperature, and 115 and 251 at 4 K (Samara and Peercy). So it probably turns polar too readily with strain or dopants. In PBEsol even the stress-free crystal distorts, by its vibration at (½, ½, ¼), which the real one doesn't."], "members": [{"member": "(001)", "note": "As the cell repeats, its added Al atoms form endless sheets of sites under 4.7 Å apart. By formal charges, its ions' shifts give a polarisation in µC/cm² of 13.5 in r²SCAN+rVV10, 14.7 in PBEsol and 12.5 in the LDA.", "r²SCAN+rVV10": 14.2, "PBEsol": 12.2, "LDA": 14.2}, {"member": "(100)", "note": "As the cell repeats, its added Al atoms form endless sheets of sites under 4.7 Å apart. By formal charges, its ions' shifts give a polarisation in µC/cm² of 13.3 in r²SCAN+rVV10, 14.6 in PBEsol and 12.4 in the LDA.", "r²SCAN+rVV10": 35.0, "PBEsol": 34.9, "LDA": 33.3}, {"member": "(101)", "note": "As the cell repeats, its added Al atoms form endless sheets of sites under 4.7 Å apart. By formal charges, its ions' shifts give a polarisation in µC/cm² of 13.8 in r²SCAN+rVV10, 15 in PBEsol and 12.7 in the LDA.", "r²SCAN+rVV10": 16.6, "PBEsol": 14.4, "LDA": 16.6}, {"member": "(110)", "note": "As the cell repeats, its added Al atoms form endless sheets of sites under 4.7 Å apart. By formal charges, its ions' shifts give a polarisation in µC/cm² of 11.7 in r²SCAN+rVV10, 13.3 in PBEsol and 10.7 in the LDA. Its own record lists a doubt.", "r²SCAN+rVV10": 28.7, "PBEsol": 30.6, "LDA": 24.3}], "agreement": {"margin": 0.5, "all methods": {"on_each_member's_sign": {"agree": 4, "disagree": 0}, "on_each_pair's_order": {"agree": 6, "disagree": 0}}, "PBEsol against r²SCAN+rVV10": {"on_each_member's_sign": {"agree": 4, "disagree": 0}, "on_each_pair's_order": {"agree": 6, "disagree": 0}, "mean_difference": -0.6, "mean_absolute_difference_as_percent_of_the_mean_size": 6.6, "mean_absolute_difference_in_changes_between_members_as_percent_of_their_mean_size": 19.1}, "LDA against r²SCAN+rVV10": {"on_each_member's_sign": {"agree": 4, "disagree": 0}, "on_each_pair's_order": {"agree": 6, "disagree": 0}, "mean_difference": -1.53, "mean_absolute_difference_as_percent_of_the_mean_size": 6.5, "mean_absolute_difference_in_changes_between_members_as_percent_of_their_mean_size": 20.0}}}, {"quantity": "1000 over the mean static permittivity", "methods_and_checks": ["DFT in VASP at 0 K, in small ordered cells, from structures that the learned potential PET-MAD proposed. Each functional has its own relaxations. A ferroelectric cell's permittivity is that of one frozen domain. So a dopant or strain that makes it more polar can lower it here, and yet raise it at room temperature, by bringing the Curie point nearer. No such permittivity has a check against measurements. Of the checks against measurements that bear on such cells, r²SCAN+rVV10 passed 1 and missed 4, as the members' records say. It missed the check of changes with doping and alloying. A doped cell is one arrangement in one shape of cell, either of which can decide the sign of a change. Undoped rutile TiO₂ is much too soft here. Its permittivity in r²SCAN+rVV10 is about 270 along a and 440 along c, against a measured 90 and 167 at room temperature, and 115 and 251 at 4 K (Samara and Peercy). So it probably turns polar too readily with strain or dopants. In PBEsol even the stress-free crystal distorts, by its vibration at (½, ½, ¼), which the real one doesn't."], "members": [{"member": "(001)", "note": "As the cell repeats, its added Al atoms form endless sheets of sites under 4.7 Å apart. By formal charges, its ions' shifts give a polarisation in µC/cm² of 13.5 in r²SCAN+rVV10, 14.7 in PBEsol and 12.5 in the LDA.", "r²SCAN+rVV10": 23.6, "PBEsol": 21.6, "LDA": 23.1}, {"member": "(100)", "note": "As the cell repeats, its added Al atoms form endless sheets of sites under 4.7 Å apart. By formal charges, its ions' shifts give a polarisation in µC/cm² of 13.3 in r²SCAN+rVV10, 14.6 in PBEsol and 12.4 in the LDA.", "r²SCAN+rVV10": 22.1, "PBEsol": 20.2, "LDA": 21.6}, {"member": "(101)", "note": "As the cell repeats, its added Al atoms form endless sheets of sites under 4.7 Å apart. By formal charges, its ions' shifts give a polarisation in µC/cm² of 13.8 in r²SCAN+rVV10, 15 in PBEsol and 12.7 in the LDA.", "r²SCAN+rVV10": 23.2, "PBEsol": 21.2, "LDA": 22.7}, {"member": "(110)", "note": "As the cell repeats, its added Al atoms form endless sheets of sites under 4.7 Å apart. By formal charges, its ions' shifts give a polarisation in µC/cm² of 11.7 in r²SCAN+rVV10, 13.3 in PBEsol and 10.7 in the LDA. Its own record lists a doubt.", "r²SCAN+rVV10": 16.6, "PBEsol": 15.8, "LDA": 15.6}], "agreement": {"margin": 0.4, "all methods": {"on_each_member's_sign": {"agree": 4, "disagree": 0}, "on_each_pair's_order": {"agree": 5, "disagree": 0, "too_close_to_tell": 1}}, "PBEsol against r²SCAN+rVV10": {"on_each_member's_sign": {"agree": 4, "disagree": 0}, "on_each_pair's_order": {"agree": 5, "disagree": 0, "too_close_to_tell": 1}, "mean_difference": -1.68, "mean_absolute_difference_as_percent_of_the_mean_size": 7.8, "mean_absolute_difference_in_changes_between_members_as_percent_of_their_mean_size": 16.7}, "LDA against r²SCAN+rVV10": {"on_each_member's_sign": {"agree": 4, "disagree": 0}, "on_each_pair's_order": {"agree": 5, "disagree": 0, "too_close_to_tell": 1}, "mean_difference": -0.625, "mean_absolute_difference_as_percent_of_the_mean_size": 2.9, "mean_absolute_difference_in_changes_between_members_as_percent_of_their_mean_size": 6.8}}}, {"quantity": "the permittivity between fields of ±1 MV/cm normal to the film", "methods_and_checks": ["DFT in VASP at 0 K, in small ordered cells, from structures that the learned potential PET-MAD proposed. Each functional has its own relaxations. Of the checks against measurements that bear on such cells, r²SCAN+rVV10 passed none and missed 1, as the members' records say. A doped cell is one arrangement in one shape of cell, either of which can decide the sign of a change."], "members": [{"member": "(001)", "note": "As the cell repeats, its added Al atoms form endless sheets of sites under 4.7 Å apart.", "r²SCAN+rVV10": 68.9, "PBEsol": 80.1, "LDA": 69.1}, {"member": "(100)", "note": "As the cell repeats, its added Al atoms form endless sheets of sites under 4.7 Å apart.", "r²SCAN+rVV10": 28.6, "PBEsol": 28.7, "LDA": 30.1}, {"member": "(101)", "note": "As the cell repeats, its added Al atoms form endless sheets of sites under 4.7 Å apart.", "r²SCAN+rVV10": 59.5, "PBEsol": 68.1, "LDA": 59.3}, {"member": "(110)", "note": "As the cell repeats, its added Al atoms form endless sheets of sites under 4.7 Å apart. Its own record lists a doubt.", "r²SCAN+rVV10": 35.9, "PBEsol": 33.3, "LDA": 44.4}], "agreement": {"margin": 2.1, "all methods": {"on_each_member's_sign": {"agree": 4, "disagree": 0}, "on_each_pair's_order": {"agree": 6, "disagree": 0}}, "PBEsol against r²SCAN+rVV10": {"on_each_member's_sign": {"agree": 4, "disagree": 0}, "on_each_pair's_order": {"agree": 6, "disagree": 0}, "mean_difference": 4.32, "mean_absolute_difference_as_percent_of_the_mean_size": 11.7, "mean_absolute_difference_in_changes_between_members_as_percent_of_their_mean_size": 34.5}, "LDA against r²SCAN+rVV10": {"on_each_member's_sign": {"agree": 4, "disagree": 0}, "on_each_pair's_order": {"agree": 6, "disagree": 0}, "mean_difference": 2.5, "mean_absolute_difference_as_percent_of_the_mean_size": 5.4, "mean_absolute_difference_in_changes_between_members_as_percent_of_their_mean_size": 19.0}}}, {"quantity": "the gap, in eV", "methods_and_checks": ["DFT in VASP at 0 K, in small ordered cells, from structures that the learned potential PET-MAD proposed. Each functional has its own relaxations, but for the hybrids and any G₀W₀, which are on the r²SCAN+rVV10 structures. Of the checks against measurements that bear on such cells, HSE06 passed 1 and missed none, as the members' records say. A doped cell is one arrangement in one shape of cell, either of which can decide the sign of a change."], "members": [{"member": "(001)", "note": "As the cell repeats, its added Al atoms form endless sheets of sites under 4.7 Å apart.", "r²SCAN+rVV10": 2.56, "PBEsol": 2.17, "LDA": 2.13, "HSE06": 3.79, "dielectric-dependent hybrid": 3.79}, {"member": "(100)", "note": "As the cell repeats, its added Al atoms form endless sheets of sites under 4.7 Å apart.", "r²SCAN+rVV10": 2.58, "PBEsol": 2.19, "LDA": 2.15, "HSE06": 3.82, "dielectric-dependent hybrid": 3.8}, {"member": "(101)", "note": "As the cell repeats, its added Al atoms form endless sheets of sites under 4.7 Å apart.", "r²SCAN+rVV10": 2.55, "PBEsol": 2.16, "LDA": 2.12, "HSE06": 3.78, "dielectric-dependent hybrid": 3.78}, {"member": "(110)", "note": "As the cell repeats, its added Al atoms form endless sheets of sites under 4.7 Å apart. Its own record lists a doubt.", "r²SCAN+rVV10": 2.57, "PBEsol": 2.2, "LDA": 2.14, "HSE06": 3.81, "dielectric-dependent hybrid": 3.77}], "agreement": {"margin": 0.02, "all methods": {"on_each_member's_sign": {"agree": 4, "disagree": 0}, "on_each_pair's_order": {"agree": 0, "disagree": 0, "too_close_to_tell": 6}}, "PBEsol against r²SCAN+rVV10": {"on_each_member's_sign": {"agree": 4, "disagree": 0}, "on_each_pair's_order": {"agree": 1, "disagree": 0, "too_close_to_tell": 5}, "mean_difference": -0.385, "mean_absolute_difference_as_percent_of_the_mean_size": 15.0, "mean_absolute_difference_in_changes_between_members_as_percent_of_their_mean_size": null}, "LDA against r²SCAN+rVV10": {"on_each_member's_sign": {"agree": 4, "disagree": 0}, "on_each_pair's_order": {"agree": 1, "disagree": 0, "too_close_to_tell": 5}, "mean_difference": -0.43, "mean_absolute_difference_as_percent_of_the_mean_size": 16.8, "mean_absolute_difference_in_changes_between_members_as_percent_of_their_mean_size": null}, "HSE06 against r²SCAN+rVV10": {"on_each_member's_sign": {"agree": 4, "disagree": 0}, "on_each_pair's_order": {"agree": 1, "disagree": 0, "too_close_to_tell": 5}, "mean_difference": 1.23, "mean_absolute_difference_as_percent_of_the_mean_size": 48.1, "mean_absolute_difference_in_changes_between_members_as_percent_of_their_mean_size": null}, "dielectric-dependent hybrid against r²SCAN+rVV10": {"on_each_member's_sign": {"agree": 4, "disagree": 0}, "on_each_pair's_order": {"agree": 0, "disagree": 0, "too_close_to_tell": 6}, "mean_difference": 1.22, "mean_absolute_difference_as_percent_of_the_mean_size": 47.6, "mean_absolute_difference_in_changes_between_members_as_percent_of_their_mean_size": null}}}]}